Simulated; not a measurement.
{"material": "amorphous SiO₂/largely crystalline HfO₂ with an oxide layer of 50% Ba and 50% Y", "family": "dipole layers between amorphous silica and largely crystalline hafnia", "design": {"dopant": "Y", "codopant": "Ba", "share": 50}, "added_cations_1e14_per_cm2": {"Ba": 3.63, "Y": 3.63}, "method": "Learned potentials made this structure. NEP89 quenched the two films, and PET-MAD relaxed them, and then, with every mass set to 25 u, melted the middle of the stack at 5000 K, held it at 3200 K for 4.5 ps, cooled it to 1400 K in 9 ps and then to 100 K, and relaxed it. r²SCAN at 500 eV (PAW, Γ point, dipole correction) then relaxed it for up to 12 steps, towards 0.12 eV/Å. Atoms tagged 0 stayed where the potentials put them, and those tagged 2 moved as one body. The undoped stacks' and crystalline oxides' values were calculated beforehand in the DFT code, with the same PAW files. A threshold shift is the vacuum step of a blank, which is the same stack with a layer of HfO₂, less this stack's.", "check_against_measurements": "This method missed its check: for six elements, differences between mean shifts were 0.32 V off, where 0.25 was allowed and predicting no change gives 0.44. That supports a large change's direction, and not its size. The other quantities are unchecked. No measured shift was compared for Ba. Measured with Y alone, in other stacks: −0.14 V for 0.1 nm of its oxide, and −0.22 V for 0.7 nm (Zheng et al., IEEE Transactions on Electron Devices, 2022).", "limits": "There is no silicon channel, gate metal or fixed charge, and the layer was put at the interface by hand. The potentials have no explicit long-range electrostatics. PET-MAD's energies favour large dipoles more than r²SCAN's do, so it probably exaggerates differences between layers. The slab's free faces can set its gap. The melt's height is fixed by an assumed volume for each oxide, which the added thickness mostly repeats.", "note": "This is one small glass. Its step scatters from glass to glass by 0.6 to 1.2 V, depending on the layer, so only the mean of many is a prediction. A state's shares are as the DFT code divides it among the atoms, and another division would give other shares.", "zero_of_the_shifts": "The blank only adds HfO₂ to HfO₂, which should shift nothing, yet its vacuum step lies 0.26 ± 0.05 V from that of the stack with no layer, for an unknown cause. So the zero of these shifts is unsure by about that much, and those from the blank were mostly more negative than the measured ones.", "threshold_shift_of_all_cells_V": {"mean": -1.091, "standard_error": 0.063, "cells": 128, "mean_from_the_stack_with_no_layer": -0.827}, "r2SCAN": {"vacuum_step_hafnia_less_silica_eV": -1.059, "slab_gap_eV": 3.936, "highest_filled_state_shares": {"Si": 0.03, "O": 0.94, "Hf": 0.0, "Ba": 0.02, "Y": 0.01}, "lowest_empty_state_shares": {"Si": 0.0, "O": 0.46, "Hf": 0.52, "Ba": 0.01, "Y": 0.02}, "threshold_shift_V": -0.468, "largest_force_left_eV_per_angstrom": 0.098, "dopants": {"Ba": {"effective_coordination_number": 4.98, "oxygen_bond_angstrom": 2.702, "share_of_its_oxygens_on_Si": 0.81, "share_of_its_oxygens_on_Hf": 0.24}, "Y": {"effective_coordination_number": 5.47, "oxygen_bond_angstrom": 2.285, "share_of_its_oxygens_on_Si": 0.47, "share_of_its_oxygens_on_Hf": 0.58}}, "Si_O_Si_bridges": 41, "oxygens_on_one_Si": 14, "O_O_bonds": 0}, "structure_from_the_learned_potentials": {"cell_angstrom": [10.5, 10.5, 30.0], "elements": "Si Si O O Si O Si O Si Si O O O O O O Si O O Si O O Si O O O O O Si O O O O Si O O Si Si O O Si O Si Si O O Si Si O O O O O O Si O O O O O O O Si O O Si O Si Si O O Si O O O Hf Hf O Hf Hf O Hf Hf O O O O O O Hf O O O O O O O O O Hf Hf O O O Hf Hf O O O Hf O O O O Hf O Hf O O Hf Hf O Hf Hf Hf Hf O O O O O Hf O Hf O O O O O Hf O O O Hf O Ba O Y Ba Y Y O O O Ba Y O O O Ba O O", "tags": "101011110001111000100001101100000001100111100011101010011100011000010001112212221112122122111221222121121112122221211122121121211122221121211122111111111111111111", "positions_angstrom": [[9.254, 5.735, 14.84], [3.743, 7.962, 6.456], [0.301, 8.772, 13.868], [6.683, 7.696, 8.351], [9.239, 8.463, 13.646], [1.332, 7.876, 9.786], [7.598, 10.446, 11.604], [2.738, 5.624, 9.529], [7.82, 4.75, 7.509], [2.595, 2.684, 7.785], [5.491, 1.182, 6.622], [0.586, 1.674, 11.163], [5.913, 7.331, 13.298], [6.688, 0.852, 12.64], [6.568, 9.857, 10.474], [7.615, 5.301, 9.027], [2.109, 6.927, 8.765], [10.08, 1.79, 8.621], [6.186, 6.517, 10.831], [6.416, 6.373, 9.235], [4.412, 10.348, 8.584], [3.906, 3.559, 8.104], [4.159, 0.345, 7.048], [8.598, 1.0, 10.852], [8.451, 9.447, 12.558], [9.396, 4.462, 7.345], [4.945, 2.79, 12.815], [4.53, 0.837, 11.022], [6.806, 7.455, 6.739], [1.114, 6.364, 7.633], [6.284, 1.548, 9.118], [2.072, 2.208, 9.221], [2.573, 7.153, 5.604], [4.028, 4.717, 9.225], [5.128, 5.672, 8.572], [2.384, 0.822, 17.514], [10.254, 8.362, 9.818], [6.64, 1.864, 7.553], [7.368, 5.939, 6.483], [8.528, 8.792, 15.094], [1.112, 1.253, 16.542], [9.673, 4.255, 14.345], [10.051, 1.003, 10.101], [9.496, 8.738, 6.811], [3.752, 9.564, 6.156], [1.523, 3.654, 7.112], [5.049, 1.175, 12.557], [1.455, 2.973, 10.595], [4.681, 3.959, 10.477], [0.493, 5.216, 5.416], [4.314, 5.385, 12.557], [6.892, 3.44, 7.276], [7.923, 5.879, 15.797], [9.544, 8.254, 8.372], [1.056, 6.641, 6.041], [9.502, 7.584, 10.938], [0.019, 9.966, 10.043], [0.47, 4.167, 10.362], [3.296, 7.754, 8.02], [2.926, 1.389, 6.894], [8.011, 1.134, 7.156], [8.998, 6.793, 13.568], [4.089, 3.898, 11.979], [10.473, 7.84, 5.858], [5.292, 7.533, 6.123], [9.605, 1.288, 7.127], [10.063, 10.273, 6.746], [5.431, 0.333, 9.765], [0.107, 3.94, 6.408], [7.954, 8.522, 6.269], [10.096, 2.412, 6.019], [5.031, 6.841, 12.05], [0.582, 5.809, 20.957], [8.608, 9.03, 20.397], [1.864, 4.148, 22.767], [8.584, 0.647, 24.149], [1.57, 2.209, 19.242], [4.582, 7.653, 22.574], [3.337, 0.65, 24.159], [5.998, 2.399, 23.048], [9.891, 7.726, 18.237], [2.084, 9.625, 19.039], [1.904, 5.695, 19.197], [9.835, 4.152, 22.563], [2.752, 3.85, 19.844], [9.834, 0.65, 22.567], [4.633, 2.403, 24.525], [6.016, 9.416, 20.957], [4.583, 0.653, 22.571], [0.751, 5.9, 23.049], [1.678, 7.648, 19.544], [7.292, 2.148, 16.595], [8.032, 4.108, 19.121], [9.832, 7.651, 22.564], [1.863, 7.652, 22.769], [4.043, 9.269, 19.296], [9.881, 2.402, 24.523], [7.441, 9.4, 24.573], [7.441, 5.895, 24.578], [6.964, 2.42, 18.464], [5.998, 9.4, 23.051], [5.531, 1.003, 18.57], [1.299, 1.906, 15.08], [2.191, 2.4, 24.584], [6.933, 7.676, 20.373], [9.515, 0.349, 20.494], [3.961, 5.996, 19.017], [2.192, 9.4, 24.583], [0.674, 9.428, 20.944], [3.336, 7.65, 24.161], [7.113, 0.649, 22.757], [4.583, 4.157, 22.573], [1.863, 0.65, 22.771], [0.025, 4.838, 18.767], [0.75, 2.399, 23.052], [5.937, 5.89, 20.937], [4.767, 4.344, 20.326], [4.924, 6.493, 16.35], [9.882, 9.396, 24.523], [8.587, 7.646, 24.15], [9.532, 4.356, 20.423], [7.44, 2.397, 24.572], [4.854, 0.488, 20.305], [10.226, 7.694, 20.31], [0.75, 9.399, 23.052], [4.499, 8.044, 17.695], [7.113, 4.15, 22.758], [5.377, 9.125, 16.398], [8.154, 1.439, 19.727], [2.856, 0.897, 20.084], [7.11, 7.648, 22.765], [3.336, 4.149, 24.16], [9.882, 5.897, 24.52], [8.586, 4.147, 24.148], [6.557, 7.44, 18.48], [0.218, 2.551, 20.74], [4.633, 5.9, 24.535], [5.568, 2.496, 20.83], [2.19, 5.9, 24.58], [4.174, 4.879, 17.114], [0.402, 0.485, 19.067], [8.598, 6.352, 20.303], [4.635, 9.402, 24.529], [5.996, 5.897, 23.056], [2.464, 8.591, 17.252], [4.611, 1.139, 15.995], [4.204, 0.329, 13.576], [6.541, 7.656, 15.222], [9.04, 5.196, 11.376], [8.582, 6.007, 17.924], [0.344, 8.417, 16.248], [5.352, 3.823, 18.416], [3.501, 3.654, 15.774], [2.197, 5.357, 17.251], [8.838, 1.455, 14.795], [1.308, 4.073, 15.646], [2.569, 3.32, 11.78], [0.73, 2.664, 17.39], [0.007, 6.207, 15.775], [2.314, 9.542, 12.13], [3.923, 7.841, 11.541], [0.029, 0.076, 16.409]]}, "structure_after_r2SCAN": {"cell_angstrom": [10.5, 10.5, 30.0], "elements": "Si Si O O Si O Si O Si Si O O O O O O Si O O Si O O Si O O O O O Si O O O O Si O O Si Si O O Si O Si Si O O Si Si O O O O O O Si O O O O O O O Si O O Si O Si Si O O Si O O O Hf Hf O Hf Hf O Hf Hf O O O O O O Hf O O O O O O O O O Hf Hf O O O Hf Hf O O O Hf O O O O Hf O Hf O O Hf Hf O Hf Hf Hf Hf O O O O O Hf O Hf O O O O O Hf O O O Hf O Ba O Y Ba Y Y O O O Ba Y O O O Ba O O", "tags": "101011110001111000100001101100000001100111100011101010011100011000010001112212221112122122111221222121121112122221211122121121211122221121211122111111111111111111", "positions_angstrom": [[8.657, 6.03, 14.836], [3.743, 7.962, 6.456], [0.072, 8.842, 13.886], [6.683, 7.696, 8.351], [8.996, 8.626, 13.618], [1.32, 7.898, 9.762], [7.524, 10.572, 11.542], [2.723, 5.608, 9.518], [7.82, 4.75, 7.509], [2.595, 2.684, 7.785], [5.491, 1.182, 6.622], [0.589, 1.661, 11.152], [5.672, 7.61, 13.197], [6.606, 0.989, 12.569], [6.49, 9.901, 10.476], [7.615, 5.301, 9.027], [2.109, 6.927, 8.765], [10.08, 1.79, 8.621], [6.175, 6.548, 10.829], [6.416, 6.373, 9.235], [4.412, 10.348, 8.584], [3.906, 3.559, 8.104], [4.159, 0.345, 7.048], [8.548, 1.098, 10.791], [8.366, 9.558, 12.438], [9.396, 4.462, 7.345], [4.82, 2.857, 12.86], [4.459, 0.929, 10.987], [6.806, 7.455, 6.739], [1.114, 6.364, 7.633], [6.284, 1.548, 9.118], [2.072, 2.208, 9.221], [2.573, 7.153, 5.604], [4.028, 4.717, 9.225], [5.128, 5.672, 8.572], [1.944, 1.379, 17.399], [10.239, 8.36, 9.819], [6.64, 1.864, 7.553], [7.368, 5.939, 6.483], [8.224, 9.064, 15.005], [0.666, 1.715, 16.421], [9.134, 4.555, 14.364], [10.026, 1.018, 10.099], [9.496, 8.738, 6.811], [3.752, 9.564, 6.156], [1.523, 3.654, 7.112], [4.955, 1.25, 12.526], [1.407, 2.988, 10.569], [4.686, 3.974, 10.487], [0.493, 5.216, 5.416], [4.278, 5.474, 12.506], [6.892, 3.44, 7.276], [7.283, 6.264, 15.696], [9.544, 8.254, 8.372], [1.056, 6.641, 6.041], [9.504, 7.566, 10.937], [-0.044, 9.968, 10.071], [0.372, 4.139, 10.339], [3.296, 7.754, 8.02], [2.926, 1.389, 6.894], [8.011, 1.134, 7.156], [8.64, 7.005, 13.499], [4.026, 3.978, 11.965], [10.473, 7.84, 5.858], [5.292, 7.533, 6.123], [9.605, 1.288, 7.127], [10.063, 10.273, 6.746], [5.378, 0.378, 9.764], [0.107, 3.94, 6.408], [7.954, 8.522, 6.269], [10.096, 2.412, 6.019], [4.936, 6.939, 11.944], [0.062, 6.422, 20.808], [8.116, 9.651, 20.221], [1.324, 4.794, 22.628], [8.044, 1.293, 24.01], [1.05, 2.825, 19.117], [4.043, 8.298, 22.435], [2.797, 1.295, 24.02], [5.458, 3.044, 22.909], [9.46, 8.244, 18.141], [1.595, 10.225, 18.926], [1.396, 6.309, 19.051], [9.295, 4.797, 22.424], [2.254, 4.469, 19.698], [9.294, 1.296, 22.428], [4.093, 3.048, 24.386], [5.512, 10.044, 20.814], [4.043, 1.299, 22.432], [0.211, 6.545, 22.91], [1.206, 8.258, 19.465], [6.794, 2.672, 16.485], [7.542, 4.716, 18.964], [9.292, 8.296, 22.425], [1.324, 8.297, 22.63], [3.547, 9.891, 19.172], [9.342, 3.048, 24.384], [6.902, 10.046, 24.434], [6.901, 6.541, 24.439], [6.448, 3.029, 18.332], [5.458, 10.045, 22.912], [4.991, 1.643, 18.438], [0.851, 2.371, 14.964], [1.651, 3.045, 24.445], [6.452, 8.3, 20.237], [9.014, 0.973, 20.354], [3.45, 6.609, 18.86], [1.652, 10.046, 24.444], [0.161, 10.059, 20.815], [2.796, 8.295, 24.021], [6.573, 1.295, 22.618], [4.043, 4.802, 22.434], [1.323, 1.295, 22.631], [-0.42, 5.308, 18.662], [0.211, 3.045, 22.913], [5.417, 6.532, 20.794], [4.265, 4.975, 20.178], [4.378, 7.104, 16.19], [9.343, 10.041, 24.384], [8.047, 8.291, 24.011], [9.025, 4.948, 20.298], [6.9, 3.042, 24.433], [4.329, 1.114, 20.175], [9.731, 8.31, 20.193], [0.21, 10.044, 22.913], [4.045, 8.644, 17.592], [6.574, 4.795, 22.619], [4.954, 9.701, 16.294], [7.653, 2.076, 19.607], [2.339, 1.527, 19.958], [6.57, 8.293, 22.626], [2.796, 4.795, 24.02], [9.342, 6.542, 24.381], [8.046, 4.792, 24.009], [6.052, 8.05, 18.355], [-0.28, 3.152, 20.632], [4.093, 6.546, 24.396], [5.059, 3.132, 20.694], [1.65, 6.546, 24.44], [3.657, 5.484, 16.967], [-0.096, 1.096, 18.935], [8.102, 6.956, 20.151], [4.095, 10.048, 24.39], [5.456, 6.543, 22.917], [2.008, 9.135, 17.155], [4.156, 1.706, 15.844], [4.121, 0.378, 13.533], [6.081, 8.18, 15.126], [8.974, 5.229, 11.427], [8.135, 6.542, 17.776], [-0.03, 8.794, 16.189], [4.868, 4.461, 18.271], [2.991, 4.182, 15.696], [1.676, 5.955, 17.094], [8.394, 1.838, 14.801], [0.78, 4.536, 15.588], [2.517, 3.404, 11.728], [0.183, 3.122, 17.236], [-0.682, 6.517, 15.887], [2.226, 9.525, 12.085], [3.812, 7.839, 11.298], [-0.348, 0.473, 16.291]]}, "run_times": ["melt and quench of 2 cells with the learned potential PET-MAD, 64 runs (162 atoms): 2,029 to 4,530 s each on 4 vCPUs (AMD EPYC, Intel Xeon).", "r²SCAN relaxation, 128 runs (162 atoms): 105 to 1,453 s each on 16 vCPUs (AMD EPYC, Intel Xeon).", "HSE06 single point, 4 runs (162 atoms): 361 to 460 s each on 16 vCPUs (AMD EPYC)."]}